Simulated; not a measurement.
{"material": "amorphous Si₆₅P₁₅Ca₁₀Y₁₀ oxide", "family": "silicate glasses and oxynitrides", "design": {"base": "Si", "second": "Y", "second_percent": 10, "third": "Ca", "third_percent": 10, "fourth": "P", "fourth_percent": 15, "nitrogen": 0}, "nominal_atomic_percent": {"Ca": 3.42, "O": 65.81, "P": 5.13, "Si": 22.22, "Y": 3.42}, "method": "One cell of this glass, which learned potentials quenched from the melt and DFT then relaxed. One cell's values scatter about the glass's. Springs kept the hot anions from pairing. So fast a quench leaves more disorder than a real glass has, and the composition may really crystallise or unmix. VASP then calculated the cells in r²SCAN+rVV10 at one k-point, without spin. A cell counts as relaxed if no force is over 0.15 eV/Å. A learned potential proposes how the ions follow a strain or a field, and directions in which it slides are pinned. That can leave one cell's modulus a fifth too high. The moduli are Voigt's averages, an upper bound. Neighbours are counted within 1.32 times the cation's usual distance to its three nearest anions, and their means are over the cations. The mean bond length averages each kind of bond's median. The formation energy is from the elements' crystals and molecules, whose runs had their own cutoff and k-meshes, with no correction. The electrons' responses are plain r²SCAN's. The spectrum is of independent electrons on a finer mesh, with the empty bands raised by HSE06's shift. Tauc's line is fitted where α is 30,000 to 200,000 per cm, and no gap is given where it ends well below the cells' lowest transitions. The index is at 633 nm, from ε∞ in a finite field, with that spectrum's dispersion.", "check_against_measurements": {"summary": "Against measurements on dense films and bulk glasses of oxides and oxynitrides, this method's mean error, and its root-mean-square error in a change, were: density 1% low and 5% (45 cases); Young's modulus 18% low and 21% (29 cases); index 1% high and 3% (34 cases); dielectric constant κ 3% low and 37% (76 cases); Tauc gap 13% low and 23% (31 cases, and 1 with no value). Over amorphous materials of all sorts, they were 1% high and 2% for 50 bond lengths, and 1% high and 13% for 53 coordination numbers. No formation energy or thermal conductivity was compared.", "properties": {"density": {"bar": "met", "least_change_taken_as_resolved": "12%"}, "Young's modulus": {"bar": "missed, with an error in a change of 21% (23% among films), against a bar of 11% and 64% for predicting no change", "least_change_taken_as_resolved": "26%"}, "refractive index": {"bar": "missed, with an error in a change of 4.1% among films, against a bar of 3.5% and 19% for predicting no change", "least_change_taken_as_resolved": "7%"}, "dielectric constant κ": {"bar": "missed, with an error in a change of 37% (45% among films), against a bar of 15% and 90% for predicting no change", "least_change_taken_as_resolved": "45%"}, "Tauc gap": {"bar": "missed, with an error in a change of 23%, against a bar of 9% and 39% for predicting no change", "least_change_taken_as_resolved": "26%"}, "mean bond length": {"bar": "missed, with an error in a change of 2.7% among films, against a bar of 2% and 22% for predicting no change", "least_change_taken_as_resolved": "4%"}, "mean coordination number": {"bar": "missed, with an error in a change of 13% (15% among films), against a bar of 10% and 69% for predicting no change", "least_change_taken_as_resolved": "17%"}}}, "atoms_in_the_cell": {"Ca": 3, "O": 68, "P": 6, "Si": 22, "Y": 4}, "density_g_per_cm3": 2.643, "youngs_modulus_gpa": 69.678, "mean_coordination": 4.371, "mean_bond_length_angstrom": 1.791, "formation_energy_ev_per_atom": -2.992, "static_dielectric_constant": 5.439, "refractive_index": 1.545, "tauc_gap_ev": 6.96, "bulk_modulus_gpa": 36.735, "shear_modulus_gpa": 29.428, "electronic_dielectric_constant": 2.356, "hse06_gap_between_levels_at_gamma_ev": 5.87, "failures": [], "structure_from_the_learned_potential": {"cubic_cell_side_angstrom": 11.399, "positions_angstrom": {"Ca": [[8.046, 10.397, 5.864], [0.783, 3.086, 6.32], [1.274, 0.261, 10.09]], "O": [[6.414, 4.798, 6.466], [5.601, 6.159, 11.013], [5.826, 2.926, 8.192], [2.913, 7.256, 7.346], [4.88, 11.285, 0.197], [8.199, 5.322, 11.156], [5.669, 9.522, 9.746], [6.907, 5.135, 8.963], [1.389, 10.66, 1.937], [0.657, 9.792, 5.812], [10.748, 5.159, 7.325], [2.584, 1.162, 0.463], [1.175, 5.407, 1.728], [1.275, 0.801, 6.366], [9.708, 10.489, 11.096], [3.13, 10.109, 10.021], [1.806, 4.834, 7.875], [2.849, 9.589, 3.732], [2.659, 6.403, 3.681], [8.89, 5.539, 5.7], [9.595, 9.257, 4.887], [4.142, 1.624, 9.814], [3.962, 4.153, 3.431], [8.855, 1.06, 0.754], [7.601, 3.143, 1.077], [10.045, 10.87, 2.201], [9.23, 4.917, 2.511], [0.526, 9.334, 10.721], [5.146, 10.265, 2.663], [10.439, 2.931, 4.76], [5.565, 10.105, 7.083], [3.43, 5.051, 5.853], [9.024, 7.354, 7.503], [4.847, 2.59, 0.762], [9.85, 8.662, 9.58], [8.689, 2.078, 3.265], [10.323, 3.517, 0.468], [6.679, 0.787, 2.229], [2.869, 10.244, 6.775], [7.153, 4.842, 3.958], [7.363, 10.32, 3.791], [4.579, 8.584, 0.408], [0.408, 7.015, 8.832], [1.416, 4.172, 4.458], [10.038, 8.245, 0.713], [11.016, 7.266, 5.746], [7.317, 9.826, 1.411], [0.278, 8.723, 3.524], [9.166, 0.822, 5.439], [6.395, 0.466, 8.782], [3.168, 7.04, 10.203], [11.326, 0.811, 0.424], [3.724, 6.184, 1.268], [7.802, 9.583, 8.188], [11.34, 4.61, 9.806], [4.292, 1.0, 7.309], [3.252, 0.709, 2.909], [8.348, 7.068, 3.45], [0.872, 10.414, 8.179], [4.406, 5.168, 8.19], [8.048, 2.993, 5.533], [0.981, 1.994, 2.51], [1.959, 8.035, 1.732], [4.569, 11.2, 4.981], [7.551, 7.485, 9.782], [0.099, 2.053, 9.409], [6.877, 5.85, 1.854], [9.018, 3.141, 9.967]], "P": [[10.095, 0.117, 0.849], [7.986, 5.714, 2.869], [10.472, 9.074, 10.94], [6.636, 10.612, 2.487], [9.148, 2.155, 4.784], [1.352, 10.774, 6.798]], "Si": [[2.863, 4.899, 4.34], [5.162, 1.54, 8.575], [7.044, 6.036, 10.281], [5.835, 4.516, 7.95], [1.899, 0.849, 1.956], [4.292, 10.992, 6.537], [11.084, 8.735, 5.052], [8.737, 3.831, 0.038], [1.61, 9.26, 2.709], [6.339, 10.264, 8.535], [7.634, 4.581, 5.478], [10.69, 3.167, 10.161], [0.438, 5.477, 8.557], [3.132, 5.701, 7.306], [7.931, 1.764, 1.87], [9.952, 6.365, 6.587], [4.237, 7.055, 11.34], [4.169, 1.362, 0.047], [8.548, 8.208, 8.772], [3.893, 10.81, 3.57], [4.483, 9.889, 10.835], [2.275, 6.474, 2.101]], "Y": [[9.079, 8.937, 2.662], [2.035, 8.386, 8.987], [0.0, 3.89, 2.671], [5.172, 4.439, 1.775]]}}, "structure_relaxed_by_dft": {"cubic_cell_side_angstrom": 11.416, "positions_angstrom": {"Ca": [[8.075, 10.404, 5.866], [0.799, 3.076, 6.292], [1.279, 0.255, 10.124]], "O": [[6.421, 4.807, 6.473], [5.618, 6.176, 11.037], [5.812, 2.929, 8.19], [2.909, 7.283, 7.373], [4.89, 11.303, 0.211], [8.225, 5.33, 11.162], [5.684, 9.54, 9.776], [6.898, 5.124, 8.988], [1.401, 10.676, 1.929], [0.641, 9.786, 5.856], [10.757, 5.177, 7.337], [2.593, 1.163, 0.473], [1.169, 5.415, 1.724], [1.267, 0.781, 6.356], [9.723, 10.496, 11.132], [3.14, 10.123, 10.051], [1.8, 4.857, 7.887], [2.86, 9.598, 3.732], [2.642, 6.428, 3.673], [8.893, 5.561, 5.71], [9.615, 9.262, 4.874], [4.152, 1.622, 9.837], [3.957, 4.185, 3.432], [8.878, 1.05, 0.772], [7.619, 3.141, 1.067], [10.077, 10.879, 2.211], [9.236, 4.912, 2.512], [0.52, 9.354, 10.733], [5.161, 10.289, 2.672], [10.458, 2.924, 4.762], [5.558, 10.107, 7.115], [3.405, 5.084, 5.856], [9.055, 7.386, 7.512], [4.864, 2.588, 0.777], [9.855, 8.681, 9.608], [8.701, 2.095, 3.265], [10.35, 3.526, 0.472], [6.696, 0.78, 2.238], [2.862, 10.254, 6.773], [7.166, 4.867, 3.959], [7.379, 10.335, 3.797], [4.591, 8.597, 0.422], [0.403, 7.034, 8.841], [1.407, 4.194, 4.451], [10.065, 8.25, 0.713], [11.031, 7.266, 5.732], [7.324, 9.837, 1.42], [0.3, 8.738, 3.533], [9.162, 0.825, 5.424], [6.402, 0.468, 8.795], [3.183, 7.057, 10.219], [11.341, 0.806, 0.429], [3.722, 6.194, 1.265], [7.809, 9.596, 8.203], [11.348, 4.624, 9.817], [4.286, 0.986, 7.331], [3.253, 0.706, 2.929], [8.371, 7.074, 3.428], [0.89, 10.446, 8.202], [4.404, 5.179, 8.186], [8.067, 3.009, 5.522], [0.974, 1.993, 2.515], [1.96, 8.051, 1.717], [4.576, 11.206, 4.997], [7.565, 7.485, 9.783], [0.125, 2.059, 9.444], [6.897, 5.846, 1.845], [9.045, 3.136, 9.99]], "P": [[10.116, 0.111, 0.861], [7.999, 5.719, 2.864], [10.486, 9.089, 10.959], [6.65, 10.625, 2.497], [9.159, 2.161, 4.781], [1.352, 10.782, 6.81]], "Si": [[2.854, 4.928, 4.339], [5.165, 1.539, 8.588], [7.058, 6.039, 10.295], [5.834, 4.52, 7.954], [1.905, 0.85, 1.965], [4.293, 10.995, 6.553], [11.107, 8.743, 5.051], [8.759, 3.837, 0.042], [1.622, 9.276, 2.704], [6.348, 10.28, 8.556], [7.642, 4.594, 5.482], [10.717, 3.174, 10.184], [0.43, 5.492, 8.568], [3.126, 5.723, 7.318], [7.941, 1.764, 1.873], [9.963, 6.381, 6.59], [4.252, 7.068, 11.361], [4.179, 1.364, 0.054], [8.562, 8.226, 8.785], [3.906, 10.822, 3.581], [4.497, 9.905, 10.864], [2.272, 6.488, 2.087]], "Y": [[9.09, 8.951, 2.657], [2.032, 8.405, 9.022], [11.413, 3.895, 2.673], [5.173, 4.449, 1.778]]}}, "run_times": ["melt and quench on the learned potential PET-MAD-S 1.6 (with VASP's single points, to correct its pressure), 6 runs (97 to 103 atoms): 5,949 to 8,069 s each on 4 vCPUs (AMD EPYC).", "r²SCAN+rVV10 relaxation in VASP, 6 runs (97 to 103 atoms): 403 to 2,114 s each on 16 vCPUs (AMD EPYC).", "r²SCAN response to a field in VASP, 4 runs (97 to 103 atoms): 1,231 to 2,361 s each on 16 vCPUs (AMD EPYC).", "r²SCAN+rVV10 force constants in VASP, 4 runs (97 to 103 atoms): 537 to 1,194 s each on 16 vCPUs (AMD EPYC, Intel Xeon).", "r²SCAN+rVV10 elastic constants in VASP, 6 runs (97 to 103 atoms): 746 to 1,258 s each on 16 vCPUs (AMD EPYC, Intel Xeon).", "HSE06 levels in VASP, 4 runs (97 to 103 atoms): 169 to 257 s each on 16 vCPUs (AMD EPYC, Intel Xeon).", "r²SCAN optical spectrum in VASP, 4 runs (97 to 103 atoms): 485 to 835 s each on 16 vCPUs (AMD EPYC).", "r²SCAN response to a field in VASP (again, by damped steps, as the Born charges had missed their sum rule), 2 runs (97 to 102 atoms): 2,901 to 3,381 s each on 16 vCPUs (AMD EPYC)."]}